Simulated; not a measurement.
{"formula": "K4Cr2O7", "space_group": "C2", "property": "magnetic ground state among collinear orders", "method": {"name": "r²SCAN+U (U = 1 eV on Cr)", "program": "dft", "known_error": "On oxides and halides with a U in our tests, it told rightly whether a magnet has a net moment or is an antiferromagnet in 158 of 184, missed measured ordered moments by 0.3 μB on average, and gave an order to 10 of 11 that really have none. Its competing phases and elements may have used any of our builds. Put on one zero, their energies agreed within 0.13 meV per atom in nine of ten, but about one magnetic run in fifty ended in another state."}, "notes": ["The moments are spins alone, and a site's is that within a sphere whose radius is about 0.4 of its atom's shortest bond.", "A label such as O1 counts that element's sites, in the structure's order.", "With a U, an order of the d orbitals can distort a crystal far more than it really does."], "caution": "Some of these results are doubtful; see the notes after them.", "structure": {"cell": {"a": 10.167, "b": 6.218, "c": 7.153, "beta": 102.74}, "sites": [["K", "2a", 0, 0, 0], ["K", "2b", 0, 0.9962, 0.5], ["K", "4c", 0.1754, 0.5159, 0.704], ["Cr", "4c", 0.136, 0.5016, 0.1993], ["O", "2a", 0, 0.5437, 0], ["O", "4c", 0.0909, 0.2809, 0.3069], ["O", "4c", 0.1355, 0.7163, 0.3389], ["O", "4c", 0.2202, 0.9487, 0.8663]], "relaxed_in": "r²SCAN+U (U = 1 eV on Cr)", "starting_structure": "a guess, made by putting other elements into another crystal's structure, and relaxing or resizing it with learned potentials"}, "values": {"magnetic_order": "ferromagnetic", "kind_of_order_is_decided_in_this_method": false, "net_moment_μB_per_formula_unit": 2.0, "magnetisation_T": 0.11, "site_moments_μB": {"Cr": 0.76, "O1": -0.05, "O2": 0.04}, "list_of_orders": [{"order": "parallel spins", "energy_meV_per_magnetic_atom": 0}, {"order": "spins opposed in none of the Cr–Cr pairs at 3.53 Å, half at 5.12 Å, half at 5.37 Å and none at 5.60 Å", "energy_meV_per_magnetic_atom": 0.2}, {"order": "spins opposed in none of the Cr–Cr pairs at 3.53 Å, half at 5.12 Å, half at 5.37 Å and all at 5.60 Å", "energy_meV_per_magnetic_atom": 0.2}, {"order": "spins opposed in none of the Cr–Cr pairs at 3.53 Å, all at 5.12 Å, none at 5.37 Å and all at 5.60 Å", "energy_meV_per_magnetic_atom": 0.3}, {"order": "spins opposed in all of the Cr–Cr pairs at 3.53 Å, half at 5.12 Å, half at 5.37 Å and none at 5.60 Å", "energy_meV_per_magnetic_atom": 57}]}, "ground_state": {"method": "r²SCAN+U", "program": "dft", "energy_above_hull_meV_per_atom": 59}, "notes_on_the_results": {"notes": ["By their coarse meshes of k-points, the list's energies can be several meV off.", "The crystal's relaxation began in space group C2/m with 13 atoms in the primitive cell, and didn't keep that symmetry.", "The magnetic order is undecided, since the lowest states are too close to rank with confidence. One of them has opposed spins and no net moment, and the values are for another. The pairs that O bridges at over 140° are Cr–O–Cr at 3.51 Å (163°).", "This is the lowest state found from 14 collinear starts. The list's distances and energies, per Cr, are from rougher runs with fewer k-points, on the structure to which parallel spins first relaxed. With the two compared states relaxed and with the full k-points, the best other state lies 0.6 meV per Cr higher. The gap depends on the order: in r²SCAN+U and on the same k-points, another state, with opposed spins and no net moment, has a gap that is 0.10 eV wider. The list leaves out further states, from +0.7 up.", "Parallel spins gain 14.1 meV per Cr by a distortion that changes the crystal's symmetry, to which an opposed order led, and the comparison allows for that.", "The electrons with a U may settle in several states, and this is the lowest that a search found in this cell. The orbitals with a U have less symmetry than the starting structure, and the atoms were free to follow.", "In our tests on oxides of tetravalent or pentavalent Cr, so narrow a gap in r²SCAN with a U was typically a quarter of HSE06's. So it may be several times too narrow, though the only one that we could set against measurement was too wide."]}}